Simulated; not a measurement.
{"formula": "Hf2Te3", "space_group": "P2_1/m", "property": "relaxed structure and formation energy", "method": {"name": "r²SCAN+rVV10", "program": "dft"}, "notes": ["A learned potential took the relaxation's first steps, and DFT finished it. No distortion of lower symmetry was looked for, except any that an order of spins or orbitals brings, so the crystal may be unstable against one.", "The values with spin–orbit coupling rest on a further run, with no atom moved. All the others leave it out.", "The hull is built from a list of measured and predicted phases of these elements, in the same method. Most of those were relaxed by a learned potential and then loosely by DFT, which in a few left the potential's cell as it was.", "In our tests the cohesive energies of 22 transition metals missed by 0.4 eV per atom on average, and a compound carries its elements' errors in proportion.", "A label such as Hf1 counts that element's sites, in the structure's order.", "The formation energy is relative to hcp Hf and trigonal Te."], "caution": "Some of these results are doubtful; see the notes after them.", "values": {"formation_energy_eV_per_atom": -0.91, "energy_above_hull_meV_per_atom": 9, "cohesive_energy_eV_per_atom": 5.09, "band_gap_eV": 0.0, "states_at_fermi_level_per_eV_per_atom": 0.2, "unenhanced_sommerfeld_coefficient_mJ_per_K2_per_mol_of_atoms": 0.47, "density_g_per_cm3": 8.83, "volume_Å3_per_atom": 27.82, "magnetic_order": "none", "formation_energy_with_spin_orbit_eV_per_atom": -0.903, "band_gap_with_spin_orbit_eV": 0.0, "states_at_fermi_level_with_spin_orbit_per_eV_per_atom": 0.2, "dimensions_of_bonding": 3, "is_polar": false, "nearest_neighbours_Å": {"Hf–Te": 2.83}, "neighbours": {"Hf1": "6 Te at 2.85 to 2.96 Å and 1 Hf at 3.25 Å [HfTe₆ octahedron, angles 84 to 96°]", "Hf2": "6 Te at 2.83 to 3.09 Å and 3 Hf (1 at 3.25 and 2 at 3.62 Å) [HfTe₆ octahedron, angles 78 to 101°]", "Te1": "4 Hf (1 at 2.83, 2 at 2.87 and 1 at 2.88 Å)", "Te2": "3 Hf (1 at 2.85 and 2 at 2.86 Å)", "Te3": "5 Hf (2 at 2.93, 2 at 2.96 and 1 at 3.09 Å)"}, "lowest_mixture_of_other_formulas": [{"formula": "Hf5Te8", "space_group": "C2/m", "share_of_atoms": 0.929, "formation_energy_eV_per_atom": -0.935, "structure_is_by_analogy": true}, {"formula": "Hf3Te2", "space_group": "I4/mmm", "share_of_atoms": 0.071, "formation_energy_eV_per_atom": -0.709, "structure_is_from": "the Materials Project"}], "energy_above_that_mixture_meV_per_atom": 9}, "structure": {"cell": {"a": 7.24, "b": 3.987, "c": 9.955, "beta": 104.49}, "sites": [["Hf", "2e", 0.1348, 0.25, 0.1583], ["Hf", "2e", 0.2893, 0.25, 0.4944], ["Te", "2e", 0.53, 0.25, 0.3098], ["Te", "2e", 0.744, 0.25, 0.0068], ["Te", "2e", 0.9798, 0.25, 0.6586]], "relaxed_in": "r²SCAN+rVV10", "before_relaxation": {"source": "a calculated one from the Alexandria database", "space_group": "P2_1/m", "cell": {"a": 7.287, "b": 3.969, "c": 10.052, "beta": 104.58}, "sites": [["Hf", "2e", 0.1301, 0.25, 0.1553], ["Hf", "2e", 0.2938, 0.25, 0.4951], ["Te", "2e", 0.5267, 0.25, 0.3068], ["Te", "2e", 0.7408, 0.25, 0.0066], ["Te", "2e", 0.9801, 0.25, 0.6576]]}}, "notes_on_the_results": {"notes": ["The states at the Fermi level are averaged over about 0.1 eV. Its bands overlap so little that this average may be what gives it most of them, so they and the Sommerfeld coefficient are only rough.", "Through its 6 Te, Hf1 shares a face with 1 Hf, edges with 4 Hf, and corners with 6 Hf (Hf–Te–Hf 122 to 133°). Through its 6 Te, Hf2 shares a face with 1 Hf, edges with 6 Hf, and corners with 6 Hf (Hf–Te–Hf 122 to 133°).", "Another structure of this formula, one from the Materials Project in space group R-3, lies 2 meV per atom above the crystal, which counts as a tie, and has nearly the same volume.", "No lower state came from starting with parallel spins.", "It has no gap, as the valence and conduction bands overlap, by at least 0.19 eV.", "With spin–orbit coupling it has no gap, as the valence and conduction bands overlap by at least 0.16 eV. Without it there is none, as they overlap by at least 0.19 eV. The two overlaps come from different k-points, so a change in them needn't all be the coupling's.", "Its bands, in r²SCAN+rVV10, touch or overlap only slightly, and that functional can close a real gap."], "on_the_method": {"known_error": "On compounds with a large volume per atom in our tests, it missed measured formation enthalpies by 0.06 eV per atom and volumes by 1.7% on average. Its competing phases and elements may have used any of our builds. Put on one zero, their energies agreed within 0.13 meV per atom in nine of ten, but about one magnetic run in fifty ended in another state."}}, "run_times": {"relaxation_and_ground_state": ["The learned potential PET-MAD, first guess at the structure, which DFT may not use (10 atoms): 10 s on 4 vCPUs (AMD EPYC).", "r²SCAN+rVV10 single point, 2 runs (10 atoms): 18 s (120 k-points, light settings) and 41 s (36 k-points, spin-polarised) on 4 vCPUs (AMD EPYC).", "r²SCAN+rVV10 single point, 3 runs (10 atoms): from 12 s (120 k-points, spin-polarised, light settings) to 15 s (320 k-points) on 16 vCPUs (AMD EPYC), summing to 39 s.", "r²SCAN+rVV10 relaxation (10 atoms, 140 k-points, 8 steps): 23 s on 16 vCPUs (AMD EPYC).", "r²SCAN+rVV10 single point with band energies, 3 runs (10 atoms, 168 k-points): from 9 s (bands at 17 k-points) to 16 s (bands at 63 k-points) on 16 vCPUs (AMD EPYC), summing to 39 s.", "r²SCAN+rVV10 single point with density of states (10 atoms, 72 k-points, 576-point k-mesh for the density of states): 17 s on 16 vCPUs (AMD EPYC).", "r²SCAN+rVV10+SOC single point with density of states (10 atoms, 72 k-points, 576-point k-mesh for the density of states): 60 s on 16 vCPUs (AMD EPYC).", "r²SCAN+rVV10+SOC single point with band energies (10 atoms, 72 k-points, bands at 16 k-points): 24 s on 16 vCPUs (AMD EPYC).", "Together these used 58 vCPU-minutes."]}}